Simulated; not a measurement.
{"material": "amorphous SiO₂/largely crystalline HfO₂ with an oxide layer of 50% Ag and 50% V", "family": "dipole layers between amorphous silica and largely crystalline hafnia", "design": {"dopant": "Ag", "codopant": "V", "share": 50}, "added_cations_1e14_per_cm2": {"Ag": 3.63, "V": 3.63}, "method": "Learned potentials made this structure. NEP89 quenched the two films, and PET-MAD relaxed them, and then, with every mass set to 25 u, melted the middle of the stack at 5000 K, held it at 3200 K for 4.5 ps, cooled it to 1400 K in 9 ps and then to 100 K, and relaxed it. r²SCAN at 500 eV (PAW, Γ point, dipole correction) then relaxed it for up to 12 steps, towards 0.12 eV/Å. Atoms tagged 0 stayed where the potentials put them, and those tagged 2 moved as one body. The undoped stacks' and crystalline oxides' values were calculated beforehand in the DFT code, with the same PAW files. A threshold shift is the vacuum step of a blank, which is the same stack with a layer of HfO₂, less this stack's.", "check_against_measurements": "This method missed its check: for six elements, differences between mean shifts were 0.32 V off, where 0.25 was allowed and predicting no change gives 0.44. That supports a large change's direction, and not its size. The other quantities are unchecked. No measured shift was compared for Ag. No measured shift was compared for V.", "limits": "There is no silicon channel, gate metal or fixed charge, and the layer was put at the interface by hand. The potentials have no explicit long-range electrostatics. PET-MAD's energies favour large dipoles more than r²SCAN's do, so it probably exaggerates differences between layers. The slab's free faces can set its gap. The melt's height is fixed by an assumed volume for each oxide, which the added thickness mostly repeats.", "note": "This is one small glass. Its step scatters from glass to glass by 0.6 to 1.2 V, depending on the layer, so only the mean of many is a prediction. A state's shares are as the DFT code divides it among the atoms, and another division would give other shares.", "zero_of_the_shifts": "The blank only adds HfO₂ to HfO₂, which should shift nothing, yet its vacuum step lies 0.26 ± 0.05 V from that of the stack with no layer, for an unknown cause. So the zero of these shifts is unsure by about that much, and those from the blank were mostly more negative than the measured ones.", "threshold_shift_of_all_cells_V": {"mean": -0.588, "standard_error": 0.077, "cells": 123, "mean_from_the_stack_with_no_layer": -0.32}, "r2SCAN": {"vacuum_step_hafnia_less_silica_eV": -0.768, "slab_gap_eV": 0.968, "highest_filled_state_shares": {"O": 0.31, "Si": 0.02, "Hf": 0.0, "V": 0.01, "Ag": 0.66}, "lowest_empty_state_shares": {"O": 0.26, "Si": 0.01, "Hf": 0.01, "V": 0.71, "Ag": 0.01}, "threshold_shift_V": -0.912, "largest_force_left_eV_per_angstrom": 0.072, "dopants": {"Ag": {"effective_coordination_number": 2.86, "oxygen_bond_angstrom": 2.212, "share_of_its_oxygens_on_Si": 0.18, "share_of_its_oxygens_on_Hf": 0.73}, "V": {"effective_coordination_number": 3.81, "oxygen_bond_angstrom": 1.72, "share_of_its_oxygens_on_Si": 0.44, "share_of_its_oxygens_on_Hf": 0.62}}, "Si_O_Si_bridges": 40, "oxygens_on_one_Si": 16, "O_O_bonds": 0}, "structure_from_the_learned_potentials": {"cell_angstrom": [10.5, 10.5, 29.0], "elements": "O O Si O O Si O Si Si O O O Si O O O O O O O O O O Si O O O O O Si Si O Si Si O O O O Si O O O O Si Si O Si Si Si O O Si Si O Si O O O Si O O O Si O Si O O Si O O O Si O O Hf O O O Hf O Hf O O O O O O Hf O O Hf O O O O O Hf O Hf O Hf O Hf O Hf Hf O Hf Hf Hf O Hf O O Hf O O Hf O Hf O Hf O O O O O O O O Hf Hf O Hf O O O O Hf O Hf O O O O V O O V O V Ag O Ag O O O O O V O Ag Ag O", "tags": "10111001000001111011110001100110010111100010001010000010110100100001101012122121121112211211112112221122221222212121212211221221111211122221121211111111111111111111", "positions_angstrom": [[6.732, 7.412, 11.324], [4.267, 9.809, 8.683], [1.63, 9.474, 11.837], [1.566, 7.942, 12.322], [0.157, 10.102, 11.761], [1.011, 0.326, 6.635], [6.202, 9.382, 6.762], [9.099, 10.378, 12.011], [4.406, 6.244, 7.104], [1.91, 1.123, 5.534], [3.037, 5.492, 7.495], [6.726, 3.792, 5.075], [10.164, 8.204, 6.523], [1.084, 6.625, 9.998], [9.206, 3.895, 11.12], [2.285, 9.424, 10.362], [0.415, 2.058, 10.155], [7.624, 4.59, 7.493], [3.103, 5.879, 11.647], [5.651, 9.158, 13.173], [2.466, 0.032, 12.78], [2.944, 1.357, 9.758], [8.337, 10.475, 7.753], [10.288, 6.881, 9.064], [7.386, 8.302, 8.801], [2.064, 3.843, 9.312], [8.255, 9.452, 10.994], [5.408, 3.419, 7.356], [9.9, 5.67, 8.058], [5.155, 5.16, 14.244], [6.231, 7.71, 12.838], [10.489, 1.35, 7.341], [3.357, 1.663, 6.061], [1.687, 6.494, 11.526], [8.288, 2.269, 6.421], [2.217, 2.596, 11.891], [1.334, 4.201, 15.645], [7.77, 7.816, 19.545], [7.853, 8.052, 10.32], [9.252, 4.658, 5.571], [2.946, 2.609, 7.342], [0.332, 9.541, 5.91], [5.376, 6.457, 13.335], [2.288, 4.052, 7.67], [7.985, 3.82, 6.102], [8.599, 2.178, 9.057], [9.381, 2.407, 10.444], [4.647, 9.438, 7.142], [2.832, 10.354, 9.178], [0.233, 6.815, 5.888], [1.908, 10.267, 7.86], [6.268, 4.406, 8.346], [8.918, 1.454, 7.659], [4.84, 5.424, 5.738], [2.494, 1.594, 13.169], [10.433, 8.205, 8.137], [5.72, 3.829, 13.592], [6.331, 3.959, 9.855], [7.622, 9.087, 7.416], [9.104, 7.041, 10.187], [4.16, 0.255, 6.288], [5.475, 5.844, 8.313], [1.954, 2.524, 10.269], [4.175, 7.852, 6.894], [10.364, 5.351, 6.526], [8.543, 8.26, 6.363], [1.026, 4.237, 6.669], [8.864, 10.117, 17.276], [3.831, 2.19, 13.894], [4.233, 2.712, 5.144], [8.78, 1.405, 11.548], [5.255, 3.833, 5.76], [0.866, 2.462, 17.735], [6.636, 0.774, 23.865], [6.633, 9.594, 19.667], [6.639, 4.274, 23.875], [1.385, 0.772, 23.866], [5.415, 0.595, 15.438], [2.68, 9.514, 23.497], [0.434, 6.141, 18.075], [7.288, 4.478, 16.914], [9.406, 2.522, 22.106], [5.745, 5.345, 15.768], [0.603, 5.511, 12.399], [2.9, 4.811, 18.889], [9.078, 7.774, 23.918], [6.684, 6.02, 21.913], [4.054, 5.111, 17.316], [5.437, 4.423, 20.375], [6.681, 9.524, 21.908], [1.472, 5.92, 19.748], [5.361, 9.443, 18.171], [2.524, 7.693, 19.884], [5.32, 7.867, 20.275], [6.685, 2.53, 21.911], [3.604, 3.141, 16.426], [6.976, 9.986, 14.494], [1.433, 6.018, 21.913], [2.683, 2.518, 23.499], [6.637, 7.775, 23.867], [9.261, 7.083, 18.359], [5.307, 6.334, 18.26], [7.932, 9.52, 23.492], [4.153, 9.516, 22.106], [0.019, 0.772, 22.392], [7.933, 2.52, 23.496], [1.545, 1.995, 14.473], [7.933, 6.021, 23.498], [2.682, 6.016, 23.501], [0.018, 7.771, 22.393], [3.826, 7.768, 23.924], [1.349, 2.483, 19.616], [3.831, 4.266, 23.925], [6.732, 2.812, 15.729], [5.267, 7.768, 22.396], [0.513, 0.7, 20.14], [4.155, 6.018, 22.113], [3.947, 8.097, 18.503], [1.385, 7.768, 23.869], [0.022, 4.271, 22.396], [0.445, 4.206, 20.263], [5.113, 2.619, 19.613], [9.078, 0.768, 23.917], [9.404, 9.522, 22.1], [7.493, 7.864, 13.946], [3.826, 0.763, 23.919], [1.435, 2.528, 21.912], [5.722, 3.597, 17.969], [7.974, 5.355, 18.701], [5.633, 0.802, 20.259], [1.099, 9.311, 19.582], [5.272, 4.27, 22.4], [3.251, 6.916, 16.977], [10.434, 2.519, 16.034], [7.894, 9.356, 16.201], [4.158, 2.521, 22.112], [1.431, 9.519, 21.91], [9.081, 4.269, 23.919], [5.267, 0.768, 22.394], [10.482, 7.625, 20.163], [6.504, 6.162, 19.843], [1.388, 4.271, 23.874], [8.355, 6.467, 16.448], [9.406, 6.021, 22.109], [10.202, 7.52, 14.725], [8.725, 6.885, 14.795], [8.616, 5.511, 13.712], [8.003, 0.053, 18.581], [9.726, 4.536, 12.698], [9.581, 0.798, 16.45], [2.717, 3.487, 15.053], [1.421, 6.969, 15.853], [9.988, 9.026, 17.932], [6.591, 2.794, 11.641], [8.704, 10.199, 13.534], [9.019, 3.736, 16.494], [2.532, 9.629, 18.284], [3.536, 4.989, 14.554], [10.001, 3.304, 13.699], [5.724, 2.12, 14.595], [6.726, 1.368, 13.473], [4.658, 4.929, 10.755], [3.991, 0.705, 17.268], [3.273, 2.115, 19.348]]}, "structure_after_r2SCAN": {"cell_angstrom": [10.5, 10.5, 29.0], "elements": "O O Si O O Si O Si Si O O O Si O O O O O O O O O O Si O O O O O Si Si O Si Si O O O O Si O O O O Si Si O Si Si Si O O Si Si O Si O O O Si O O O Si O Si O O Si O O O Si O O Hf O O O Hf O Hf O O O O O O Hf O O Hf O O O O O Hf O Hf O Hf O Hf O Hf Hf O Hf Hf Hf O Hf O O Hf O O Hf O Hf O Hf O O O O O O O O Hf Hf O Hf O O O O Hf O Hf O O O O V O O V O V Ag O Ag O O O O O V O Ag Ag O", "tags": "10111001000001111011110001100110010111100010001010000010110100100001101012122121121112211211112112221122221222212121212211221221111211122221121211111111111111111111", "positions_angstrom": [[6.68, 7.457, 11.248], [4.267, 9.809, 8.683], [1.673, 9.45, 11.85], [1.732, 7.905, 12.301], [0.169, 9.992, 11.847], [1.011, 0.326, 6.635], [6.202, 9.382, 6.762], [9.121, 10.367, 12.011], [4.406, 6.244, 7.104], [1.91, 1.123, 5.534], [3.037, 5.492, 7.495], [6.726, 3.792, 5.075], [10.164, 8.204, 6.523], [1.094, 6.646, 9.989], [9.263, 3.907, 11.01], [2.266, 9.455, 10.351], [0.44, 1.991, 10.059], [7.624, 4.59, 7.493], [2.996, 5.636, 11.62], [5.536, 9.296, 12.978], [2.492, 0.04, 12.771], [2.993, 1.374, 9.734], [8.337, 10.475, 7.753], [10.288, 6.881, 9.064], [7.386, 8.302, 8.801], [2.044, 3.846, 9.295], [8.286, 9.461, 10.965], [5.408, 3.419, 7.356], [9.9, 5.67, 8.058], [5.048, 5.294, 14.051], [6.074, 7.82, 12.704], [10.489, 1.35, 7.341], [3.357, 1.663, 6.061], [1.686, 6.449, 11.512], [8.288, 2.269, 6.421], [2.15, 2.588, 11.841], [1.206, 4.308, 15.414], [7.61, 8.03, 19.288], [7.86, 8.06, 10.309], [9.252, 4.658, 5.571], [2.946, 2.609, 7.342], [0.332, 9.541, 5.91], [5.123, 6.622, 13.156], [2.288, 4.052, 7.67], [7.985, 3.82, 6.102], [8.599, 2.178, 9.057], [9.432, 2.392, 10.412], [4.647, 9.438, 7.142], [2.837, 10.368, 9.171], [0.233, 6.815, 5.888], [1.908, 10.267, 7.86], [6.268, 4.406, 8.346], [8.918, 1.454, 7.659], [4.84, 5.424, 5.738], [2.451, 1.615, 13.125], [10.433, 8.205, 8.137], [5.551, 3.979, 13.316], [6.368, 3.925, 9.843], [7.622, 9.087, 7.416], [9.104, 7.035, 10.189], [4.16, 0.255, 6.288], [5.475, 5.844, 8.313], [1.955, 2.512, 10.224], [4.175, 7.852, 6.894], [10.364, 5.351, 6.526], [8.543, 8.26, 6.363], [1.026, 4.237, 6.669], [8.7, 10.282, 17.075], [3.763, 2.294, 13.817], [4.233, 2.712, 5.144], [8.88, 1.401, 11.538], [5.255, 3.833, 5.76], [0.758, 2.541, 17.488], [6.493, 0.971, 23.58], [6.472, 9.796, 19.396], [6.496, 4.47, 23.59], [1.242, 0.969, 23.58], [5.403, 0.817, 15.249], [2.538, 9.711, 23.211], [0.319, 6.373, 17.784], [7.225, 4.633, 16.71], [9.263, 2.719, 21.821], [5.761, 5.524, 15.507], [0.523, 5.586, 12.394], [2.79, 5.076, 18.544], [8.935, 7.971, 23.632], [6.541, 6.217, 21.628], [3.945, 5.345, 16.963], [5.283, 4.636, 20.082], [6.538, 9.721, 21.623], [1.356, 6.106, 19.449], [5.214, 9.64, 17.884], [2.381, 7.89, 19.592], [5.153, 8.062, 19.983], [6.542, 2.727, 21.626], [3.399, 3.237, 16.38], [6.838, 10.088, 14.358], [1.29, 6.215, 21.628], [2.54, 2.715, 23.214], [6.494, 7.972, 23.581], [9.135, 7.285, 18.153], [5.193, 6.531, 17.949], [7.789, 9.717, 23.206], [4.01, 9.713, 21.821], [-0.124, 0.969, 22.106], [7.79, 2.717, 23.21], [1.47, 2.015, 14.387], [7.79, 6.218, 23.213], [2.539, 6.212, 23.216], [-0.125, 7.968, 22.107], [3.683, 7.965, 23.638], [1.216, 2.66, 19.368], [3.688, 4.463, 23.64], [6.75, 3.023, 15.361], [5.124, 7.965, 22.11], [0.372, 0.887, 19.881], [4.012, 6.215, 21.827], [3.815, 8.287, 18.224], [1.242, 7.964, 23.583], [-0.121, 4.468, 22.111], [0.325, 4.402, 19.964], [4.997, 2.82, 19.35], [8.934, 0.965, 23.632], [9.261, 9.719, 21.815], [7.292, 7.935, 13.851], [3.682, 0.96, 23.634], [1.292, 2.725, 21.627], [5.666, 3.727, 17.69], [7.861, 5.565, 18.488], [5.469, 0.987, 19.986], [0.966, 9.508, 19.311], [5.129, 4.467, 22.114], [3.157, 7.154, 16.636], [10.294, 2.624, 15.822], [7.71, 9.45, 16.078], [4.015, 2.717, 21.827], [1.288, 9.716, 21.624], [8.938, 4.466, 23.634], [5.124, 0.965, 22.108], [10.34, 7.803, 19.893], [6.349, 6.367, 19.562], [1.245, 4.468, 23.589], [8.3, 6.598, 16.22], [9.262, 6.218, 21.824], [10.051, 7.662, 14.456], [8.601, 6.967, 14.57], [8.464, 5.581, 13.487], [7.872, 0.276, 18.377], [9.648, 4.592, 12.591], [9.365, 0.939, 16.179], [2.602, 3.544, 14.962], [1.292, 7.197, 15.591], [9.859, 9.231, 17.702], [6.361, 2.33, 11.229], [8.62, 10.232, 13.502], [8.956, 3.891, 16.36], [2.392, 9.831, 18.018], [3.496, 5.092, 14.595], [9.885, 3.37, 13.619], [5.716, 2.286, 14.295], [6.652, 1.421, 13.182], [4.638, 4.758, 10.791], [3.83, 0.928, 17.025], [3.145, 2.357, 19.115]]}, "run_times": ["melt and quench of 2 cells with the learned potential PET-MAD, 64 runs (164 atoms): 2,254 to 5,257 s each on 4 vCPUs (AMD EPYC, Intel Xeon).", "r²SCAN relaxation, 126 runs (164 atoms): 85 to 1,202 s each on 16 vCPUs (AMD EPYC, Intel Xeon).", "HSE06 single point, 4 runs (164 atoms): 884 to 1,703 s each on 16 vCPUs (Intel Xeon)."]}